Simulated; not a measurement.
{"formula": "Y2AuAl6Si4", "space_group": "R-3m", "property": "surface energy and work function", "of": {"face": "(1 0 -1 4)", "termination": "Si, with YAl2 at 0.68 Å beneath it as cut"}, "method": {"name": "r²SCAN on a slab", "program": "dft", "known_error": "In our r²SCAN tests, work functions were 0.2 eV too low on average and up to 0.7 (37 faces of 16 crystals), and five elements' mean surface energies within 21% of measurement; compounds' are untested."}, "notes": ["The surface stress is rough: in our test on one face of a metal, it went from 0.8 to 1.9 N/m with the mesh and the thickness.", "The slab is bare and stoichiometric. A learned potential (PET-OMat) chose its cut and starting positions, from which r²SCAN relaxed it. A reconstruction may have been missed, and no other thickness was tried.", "The values leave out spin–orbit coupling."], "caution": "Some of these results are doubtful; see the notes after them.", "values": {"surface_energy_J_per_m2": 1.08, "work_function_eV": 4.11, "tensile_surface_stress_averaged_over_directions_N_per_m": 1.4, "outer_atoms_move_out_from_slab_middle_A": {"Si": -0.05}}, "structure": {"cell": {"a": 4.182, "c": 50.526}, "sites": [["Y", "6c", 0, 0, 0.4343], ["Au", "3a", 0, 0, 0], ["Al", "6c", 0, 0, 0.0514], ["Al", "6c", 0, 0, 0.1852], ["Al", "6c", 0, 0, 0.3171], ["Si", "6c", 0, 0, 0.1354], ["Si", "6c", 0, 0, 0.2664]], "relaxed_in": "r²SCAN", "starting_structure": "a calculated one, made by putting other elements into a structure from the Materials Project or the Crystallography Open Database and relaxing it with the learned potential PET-OMat", "slab": {"atoms": 39, "thickness_A": 10.4, "surface_cell": {"a": 4.18, "b": 17.52, "gamma": 90.0}}}, "ground_state": {"method": "r²SCAN", "program": "dft", "energy_above_hull_meV_per_atom": 0, "magnetic_order": "none"}, "notes_on_the_results": {"notes": ["Relaxing forms new Al–Si bonds of 2.61 Å in place of severed ones.", "It moves Al atoms by up to 2.2 Å, so the values are of a face that has rearranged, and may no longer end as it was cut.", "The cut breaks 8.2 Al–Si (2.50 to 2.54 Å), 8.2 Y–Al (3.39 to 3.48 Å), 5.5 Y–Si (2.96 to 2.97 Å), 2.7 Al–Al (2.92 Å) and 2.7 Au–Al (2.55 Å) bonds per nm², besides 5.5 Al–Al (3.00 to 3.05 Å) contacts, for the two new faces together."]}, "run_times": {"this_property": ["The learned potential PET-OMat, first guess at the structure, which DFT may not use (13 atoms): 8 s on 4 vCPUs (Intel Xeon).", "The learned potential PET-OMat, screening and relaxations of candidate slabs, 5 runs: from 18 s (at most 112 atoms, 1 face) to 5.5 min (at most 112 atoms, 13 faces) on 16 vCPUs, summing to 11 min.", "r²SCAN relaxation in a fixed cell, 3 runs (cell with vacuum): from 13 s (13 atoms, 81 k-points, 5 steps) to 88 s (39 atoms, 27 k-points, 6 steps) on 16 vCPUs, summing to 2.4 min.", "r²SCAN single point (13 atoms, 169 k-points, cell with vacuum): 20 s on 4 vCPUs (Intel Xeon).", "r²SCAN single point, 5 runs: from 22 s (13 atoms, 676 k-points) to 85 s (39 atoms, 52 k-points, cell with vacuum) on 16 vCPUs, summing to 3.9 min.", "Together these used 4.7 vCPU-hours.", "These runs were for 3 cuts of its faces together."]}}